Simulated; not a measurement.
{"formula": "AgAlSeS", "space_group": "Cc", "property": "point defect", "of": {"defect": "S on Al's site"}, "method": {"name": "HSE06 supercell at one k-point, with the atoms held where r²SCAN left them after a search in PBEsol, and corrected for its size", "program": "VASP 6.6.1, with our DFT code for the band gap and the permittivities, and pydefect 0.10.1 for the correction", "known_error": "This sort of defect wasn't checked systematically, but donors' levels deeper than 0.1 eV were 0.3 eV from measured ones on average, and anion vacancies' 0.5 eV."}, "notes": ["Charges from +3 to −3 were calculated, in a supercell of 48 atoms whose images lie 10.7 Å apart. There, at one mean-value k-point, away from Γ, VASP relaxed 29 defect structures with PBEsol, and then, with r²SCAN, the best at each charge that the defect held. A relaxation stops, often at its first step in the second functional, once it is predicted to gain under 4 meV more in the first or 8 meV in the second, and that gain is counted. One that runs out of steps may have up to 50 meV left. The size correction (after Kumagai and Oba) uses a static permittivity of 7.8 to 8.3 by axis.", "The remaining notes are on the crystal's structure and ground state.", "r²SCAN puts Cu's and Ag's filled d levels too high, so such a compound's gap is typically 0.6 to 1.1 eV too narrow, and can close."], "caution": "Some of these results are doubtful; see the notes after them.", "values": {"host_band_gap_eV": 2.68, "stable_charges": [1, 0, -1, -2, -3], "transition_levels": [{"charges": "+1/0", "above_valence_band_eV": 0.46, "below_conduction_band_eV": 2.23}, {"charges": "0/-1", "above_valence_band_eV": 1.12, "below_conduction_band_eV": 1.56}, {"charges": "-1/-2", "above_valence_band_eV": 1.96, "below_conduction_band_eV": 0.72}, {"charges": "-2/-3", "above_valence_band_eV": 2.19, "below_conduction_band_eV": 0.49}]}, "structure": {"cell": {"a": 8.291, "b": 8.303, "c": 6.677, "beta": 127.36}, "sites": [["Ag", "4a", 0, 0.1414, 0], ["Al", "4a", 0.016, 0.3799, 0.5011], ["Se", "4a", 0.1545, 0.1399, 0.747], ["S", "4a", 0.1173, 0.4013, 0.2543]], "relaxed_in": "r²SCAN", "starting_structure": "a calculated one, made by putting other elements into a structure from the Materials Project or the Crystallography Open Database and relaxing it with the learned potential PET-OMat"}, "ground_state": {"method": "r²SCAN", "program": "our DFT code", "energy_above_hull_meV_per_atom": 4, "magnetic_order": "none"}, "notes_on_the_results": {"notes": ["VASP then ran HSE06 on seven of the defect's structures and on the perfect cell, with the atoms held. Those are the states that were stable in r²SCAN or might become so, and the hybrid hasn't tested any other charge. The valence-band top is the perfect cell's highest level, moved by r²SCAN's step from its k-point to the true top, and the gap of 2.7 eV is HSE06's by our DFT code.", "As the Fermi level rises through the gap, the defect's charge goes from +1 to 0, then −1, then −2, then −3. (+1/0) lies 0.46 eV above the valence-band top and 2.23 eV below the conduction-band bottom. (0/−1) lies 1.12 eV above the valence-band top and 1.56 eV below the conduction-band bottom. (−1/−2) lies 1.96 eV above the valence-band top and 0.72 eV below the conduction-band bottom. (−2/−3) lies 2.19 eV above the valence-band top and 0.49 eV below the conduction-band bottom.", "Counting from the valence-band top, the study from r²SCAN's energies, in the same gap, has (+1/0) at 0.58 eV; (0/−1) at 1.21 eV; (−1/−2) at 1.79 eV; (−2/−3) at 2.33 eV.", "At a charge of +1, it has 2 Se at 2.39 to 2.44 Å and 2 S at 2.40 to 2.43 Å, where Al had 2 S at 2.27 Å and 2 Se at 2.39 Å. At a charge of 0, with one unpaired electron and 62% of the atoms' spin on two S, it has 2 Se at 2.26 to 2.34 Å and 1 S at 2.54 Å, where Al had 2 S at 2.27 Å and 2 Se at 2.39 Å (of which 1 S is now 3.32 Å away), and lies 1.2 Å off the site. At a charge of −1, it has 2 Se at 2.31 to 2.47 Å and 1 S at 2.50 Å, where Al had 2 S at 2.27 Å and 2 Se at 2.39 Å (of which 1 S is now 3.25 Å away), and lies 1.0 Å off the site. At a charge of −2, with one unpaired electron and 64% of the atoms' spin on one Se and one S, it has 1 Al at 2.24 Å, 1 Se at 2.25 Å and 1 Ag at 2.66 Å, where Al had 2 S at 2.27 Å and 2 Se at 2.39 Å (of which 1 Se is now 3.58 Å away and 2 S are now 3.24 to 3.72 Å away), and lies 2.2 Å off the site, and one Ag atom has moved 1.6 Å off its site, and two Se have formed a bond of 2.85 Å. At a charge of −3, it has 1 Al at 2.18 Å and 1 Se at 2.28 Å, where Al had 2 S at 2.27 Å and 2 Se at 2.39 Å (of which 1 Se is now 3.57 Å away and 2 S are now 3.43 to 3.72 Å away), and lies 2.2 Å off the site, and one Se atom has moved 1.7 Å away from the defect's site.", "At a charge of −2 and −3 it has moved so far that it is really an interstitial beside a vacancy. Only the nearest neighbours are listed, so longer bonds may be left out.", "The charge −2 is stable by only 0.11 eV, which is within this method's error, so it may not be stable at all. HSE06 often makes so wide a gap too narrow, by a few tenths of an eV or, in the widest, by over 2 eV, so levels may lie further from one edge or both than is given, and one just inside the true gap may be missed."]}, "run_times": {"this_property": ["Our DFT code, r²SCAN single point (8 atoms, 60 k-points): 10 s on 4 vCPUs (AMD EPYC).", "Our DFT code, HSE06 single point with band energies (8 atoms, 60 k-points, bands at 3 k-points): 54 s on 16 vCPUs (AMD EPYC).", "Our DFT code, r²SCAN single point with band energies (8 atoms, 5×5×5 k-mesh, bands at 4 k-points): 14 s on 4 vCPUs (AMD EPYC).", "Our DFT code, r²SCAN DFPT Γ-point phonons, permittivity and Born charges with their ground state (8 atoms, 80 k-points, further k-points of its own for the field's response): 42 s on 16 vCPUs (AMD EPYC).", "pydefect, finite-size charge corrections, 42 runs: 2 to 4 s each on 4 vCPUs (AMD EPYC), summing to 1.9 min.", "Its runs, timed or not, include those on the perfect crystal, and the semilocal search for the defect's structures."]}}